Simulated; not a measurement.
{"formula": "Cr2Pu3N6", "space_group": "I4/mmm", "property": "relaxed structure and formation energy", "method": {"name": "r²SCAN", "program": "dft", "known_error": "On compounds of Pa to Cm in our tests, with or without rVV10, it missed over 50 measured formation enthalpies by 0.07 to 0.08 eV per atom and 147 volumes by 2.2% on average."}, "notes": ["A learned potential took the relaxation's first steps, and DFT finished it. No distortion of lower symmetry was looked for, except any that an order of spins or orbitals brings, so the crystal may be unstable against one.", "The values with spin–orbit coupling rest on a further run, with no atom moved and the spins started along c. All the others leave it out. With Pa to Cm we haven't tested the coupling's effect on the formation energy against measurement, and it can differ much between functionals and between programs.", "The hull is built from a list of measured and predicted phases of these elements, in the same method. Most of those were relaxed by a learned potential and then loosely by DFT, which in a few left the potential's cell as it was.", "In our tests the cohesive energies of 22 transition metals missed by 0.4 eV per atom on average, and a compound carries its elements' errors in proportion.", "In our tests the cohesive energies of Th to Cm missed by up to 1 eV per atom.", "The density takes Pu's mass number as 244.", "The states at the Fermi level are averaged over about 0.1 eV.", "A label such as Pu1 counts that element's sites, in the structure's order.", "Our list of phases has no other structure of this formula, so none was compared.", "A partly filled 5f shell has several states in r²SCAN, and a calculation can end in one that is up to 0.1 eV per atom above the lowest, with another gap and another ranking of the magnetic orders. In our tests, r²SCAN's volumes for metals with moments on plutonium ran from 6% too small to 10% too large.", "The moments on plutonium are the spins alone, without the orbital moment, which opposes the spin and is usually as large or larger. The real moments on plutonium, and their order, may be quite different, and in many such metals they vanish. With five 5f electrons plutonium's real moment is about 1 μB at most, and with six it is zero, so a larger spin here doesn't mean a larger real moment.", "Plutonium has no stable isotope, so this crystal is radioactive.", "DFT can miss strong correlation in the 5f bands of plutonium, so the real states at the Fermi level may be quite different.", "r²SCAN can give a metal moments that are too large, or that the real one lacks, and can choose the wrong order."], "values": {"formation_energy_eV_per_atom": -1.237, "energy_above_hull_meV_per_atom": 0, "cohesive_energy_eV_per_atom": 5.37, "band_gap_eV": 0.0, "states_at_fermi_level_per_eV_per_atom": 0.47, "unenhanced_sommerfeld_coefficient_mJ_per_K2_per_mol_of_atoms": 1.1, "density_g_per_cm3": 11.38, "volume_Å3_per_atom": 12.21, "magnetic_order": "antiferromagnetic", "kind_of_order_is_decided_in_this_method": true, "net_moment_μB_per_formula_unit": 0.0, "formation_energy_with_spin_orbit_eV_per_atom": -1.252, "band_gap_with_spin_orbit_eV": 0.0, "states_at_fermi_level_with_spin_orbit_per_eV_per_atom": 0.46, "dimensions_of_bonding": 3, "is_polar": false, "nearest_neighbours_Å": {"Cr–N": 1.84, "Pu–N": 2.22}, "neighbours": {"Cr": "5 N (1 at 1.84 and 4 at 1.93 Å) and 8 Pu (4 at 3.03 and 4 at 3.30 Å)", "Pu1": "8 N at 2.46 Å, 8 Cr at 3.30 Å and 2 Pu at 3.31 Å [PuN₈ cube]", "Pu2": "9 N (1 at 2.22, 4 at 2.58 and 4 at 2.73 Å), 4 Cr at 3.03 Å and 1 Pu at 3.31 Å", "N1": "1 Cr at 1.84 Å and 5 Pu (1 at 2.22 and 4 at 2.73 Å)", "N2": "2 Cr at 1.93 Å (159° apart) and 4 Pu (2 at 2.46 and 2 at 2.58 Å)"}, "shortest_distances_of_other_pairs_Å": {"Cr–Cr": 3.8}, "lowest_mixture_of_other_formulas": [{"formula": "CrPu3N5", "space_group": "I4/mcm", "share_of_atoms": 0.818, "formation_energy_eV_per_atom": -1.317, "structure_is_by_analogy": true}, {"formula": "CrN", "space_group": "Fm-3m", "share_of_atoms": 0.182, "formation_energy_eV_per_atom": -0.862, "structure_is_from": "the Materials Project"}], "energy_above_that_mixture_meV_per_atom": -2}, "structure": {"cell": {"a": 3.804, "c": 18.563}, "sites": [["Cr", "4e", 0, 0, 0.3968], ["Pu", "2a", 0, 0, 0], ["Pu", "4e", 0, 0, 0.1783], ["N", "4e", 0, 0, 0.2979], ["N", "8g", 0, 0.5, 0.0841]], "relaxed_in": "r²SCAN", "before_relaxation": {"source": "a calculated one from the Alexandria database", "space_group": "I4/mmm", "cell": {"a": 3.776, "c": 18.634}, "sites": [["Cr", "4e", 0, 0, 0.3985], ["Pu", "2a", 0, 0, 0], ["Pu", "4e", 0, 0, 0.1782], ["N", "4e", 0, 0, 0.2998], ["N", "8g", 0, 0.5, 0.0843]]}}, "notes_on_the_results": {"notes": ["Through its 5 N, Cr shares faces with 4 Pu, edges with 4 Pu, and corners with 4 Cr (Cr–N–Cr 159°) and 1 Pu. Through its 8 N, Pu1 shares faces with 2 Pu, edges with 8 Cr and 4 Pu, and corners with 8 Pu. Through its 9 N, Pu2 shares faces with 4 Cr and 5 Pu, edges with 4 Pu, and corners with 1 Cr and 8 Pu.", "The formation energy is relative to antiferromagnetic bcc Cr, distorted δ-Pu (not its usual form, antiferromagnetic in r²SCAN, unlike the real metal) and N₂ molecules.", "The relaxed crystal is itself among the listed phases, one from Alexandria."]}, "run_times": {"relaxation_and_ground_state": ["The learned potential PET-OMat, first guess at the structure, which DFT may not use (11 atoms): 15 s on 4 vCPUs (Intel Xeon).", "r²SCAN single point, 19 runs (11 atoms, spin-polarised): from 30 s (72 k-points) to 2.2 min (243 k-points, light settings) on 4 vCPUs (Intel Xeon), summing to 21 min.", "r²SCAN single point, 17 runs (spin-polarised): from 26 s (22 atoms, 128 k-points, light settings) to 3.6 min (22 atoms, 196 k-points, light settings) on 16 vCPUs (Intel Xeon), summing to 18 min.", "r²SCAN relaxation, 5 runs (spin-polarised): from 88 s (11 atoms, 288 k-points, 7 steps) to 4.5 min (11 atoms, 288 k-points, 11 steps) on 16 vCPUs (Intel Xeon), summing to 16 min.", "r²SCAN single point with band energies (22 atoms, 324 k-points, bands at 111 k-points, spin-polarised): 78 s on 16 vCPUs (Intel Xeon).", "r²SCAN single point with density of states (22 atoms, 98 k-points, 784-point k-mesh for the density of states, spin-polarised): 55 s on 16 vCPUs (Intel Xeon).", "r²SCAN+SOC single point with density of states (22 atoms, 98 k-points, 784-point k-mesh for the density of states): 17 min on 16 vCPUs (Intel Xeon).", "Together these used 16 vCPU-hours."]}}